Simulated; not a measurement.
{"formula": "FeNpO4", "space_group": "P2_1/c", "property": "magnetic ground state among collinear orders", "method": {"name": "r²SCAN+U (U = 2.5 eV on Fe)", "program": "dft", "known_error": "On oxides and halides with a U in our tests, it told rightly whether a magnet has a net moment or is an antiferromagnet in 158 of 184, missed measured ordered moments by 0.3 μB on average, and gave an order to 10 of 11 that really have none."}, "notes": ["The moments are spins alone, and a site's is that within a sphere whose radius is about 0.4 of its atom's shortest bond.", "A label such as O1 counts that element's sites, in the structure's order.", "The values with spin–orbit coupling rest on a further run, with no atom moved and the spins started along c. All the others leave it out. A small change in an actinide's spin doesn't show that the coupling matters little.", "A partly filled 5f shell has several states in r²SCAN, and a calculation can end in one that is up to 0.1 eV per atom above the lowest, with another gap and another ranking of the magnetic orders.", "The moments on neptunium are the spins alone, without the orbital moment, which opposes the spin and is usually as large or larger. The real moments on neptunium, and their order, may be quite different, or they may vanish.", "r²SCAN puts the filled 5f levels of neptunium too high and the empty ones too low, so the real gap may be much wider than r²SCAN's, as it was by 1.5 to 2 eV in our tests of three dioxides.", "With spin–orbit coupling a gap in r²SCAN+U is usually too narrow, so it needn't be nearer the real one than the gap without."], "caution": "Some of these results are doubtful; see the notes after them.", "values": {"magnetic_order": "antiferromagnetic", "kind_of_order_is_decided_in_this_method": true, "net_moment_μB_per_formula_unit": 0.0, "site_moments_μB": {"Fe": [3.46, -3.46], "Np": [1.06, -1.06], "O1": [0.05, -0.05]}, "with_spin_orbit": {"sizes_of_spin_moments_μB": {"Fe": 3.47, "Np": 0.97}}, "without_it_on_the_same_k_points": {"sizes_of_spin_moments_μB": {"Fe": 3.46, "Np": 1.06}}, "list_of_orders": [{"order": "the ground state's order (spins opposed in all of the Fe–Np pairs at 3.18 Å, none at 3.77 Å, all of the Np–Np pairs at 3.91 Å and all of the Fe–Np pairs at 4.94 Å)", "energy_meV_per_magnetic_atom": -18.6}, {"order": "spins opposed in half of the Fe–Np pairs at 3.18 Å, half at 3.77 Å, half of the Np–Np pairs at 3.91 Å and half of the Fe–Np pairs at 4.94 Å", "energy_meV_per_magnetic_atom": -11.8}, {"order": "spins opposed in all of the Fe–Np pairs at 3.18 Å, half at 3.77 Å, half of the Np–Np pairs at 3.91 Å and none of the Fe–Np pairs at 4.94 Å", "energy_meV_per_magnetic_atom": -9.9}, {"order": "parallel spins", "energy_meV_per_magnetic_atom": 0}, {"order": "Fe opposed to Np (spins opposed in all of the Fe–Np pairs at 3.18 Å, all at 3.77 Å, none of the Np–Np pairs at 3.91 Å and all of the Fe–Np pairs at 4.94 Å)", "energy_meV_per_magnetic_atom": 2.2}]}, "structure": {"cell": {"a": 5.689, "b": 4.946, "c": 6.064, "beta": 114.72}, "sites": [["Fe", "2a", 0, 0, 0], ["Np", "2d", 0.5, 0, 0.5], ["O", "4e", 0.1729, 0.1956, 0.3706], ["O", "4e", 0.3429, 0.7045, 0.6574]], "relaxed_in": "r²SCAN+U (U = 2.5 eV on Fe)", "starting_structure": "a calculated one from the Alexandria database"}, "ground_state": {"method": "r²SCAN+U", "program": "dft", "energy_above_hull_meV_per_atom": 92}, "notes_on_the_results": {"notes": ["By their coarse meshes of k-points, the list's energies can be several meV off.", "Spins are opposed in all of the Fe–Np pairs at 3.17 Å and in none at 3.77 Å. The spins form alternating (001) layers, 2.8 Å apart.", "This is the lowest state found from 18 collinear starts. The list's distances and energies, per Fe or Np atom, are from rougher runs with fewer k-points, on the structure relaxed from parallel spins. With the two compared states relaxed and with the full k-points, this state lies 19.4 meV per Fe or Np atom below parallel spins. The list leaves out further states, from −9.8 up.", "The electrons with a U may settle in several states, and this is the lowest that a search found in this cell."]}}